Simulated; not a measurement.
{"formula": "Ca6IrAg5", "space_group": "Cmmm", "property": "relaxed structure and formation energy", "method": {"name": "r²SCAN", "program": "dft", "known_error": "On alloys and other crystals with few anions or none in our tests, it missed measured formation enthalpies by 0.05 eV per atom and volumes by 1.5% on average. Its competing phases and elements may have used any of our builds. Put on one zero, their energies agreed within 0.13 meV per atom in nine of ten, but about one magnetic run in fifty ended in another state."}, "notes": ["A learned potential took the relaxation's first steps, and DFT finished it. No distortion of lower symmetry was looked for, except any that an order of spins or orbitals brings, so the crystal may be unstable against one.", "The values with spin–orbit coupling rest on a further run, with no atom moved. All the others leave it out.", "The hull is built from a list of measured and predicted phases of these elements, in the same method. Most of those were relaxed by a learned potential and then loosely by DFT, which in a few left the potential's cell as it was.", "In our tests the cohesive energies of 22 transition metals missed by 0.4 eV per atom on average, and a compound carries its elements' errors in proportion.", "The states at the Fermi level are averaged over about 0.1 eV.", "A label such as Ca1 counts that element's sites, in the structure's order.", "The formation energy is relative to fcc Ca, fcc Ir and fcc Ag.", "Our list of phases has no other structure of this formula, so none was compared."], "values": {"formation_energy_eV_per_atom": -0.286, "energy_above_hull_meV_per_atom": 47, "cohesive_energy_eV_per_atom": 3.12, "band_gap_eV": 0.0, "states_at_fermi_level_per_eV_per_atom": 0.6, "unenhanced_sommerfeld_coefficient_mJ_per_K2_per_mol_of_atoms": 1.42, "density_g_per_cm3": 5.63, "volume_Å3_per_atom": 23.91, "magnetic_order": "none", "formation_energy_with_spin_orbit_eV_per_atom": -0.278, "band_gap_with_spin_orbit_eV": 0.0, "states_at_fermi_level_with_spin_orbit_per_eV_per_atom": 0.62, "dimensions_of_bonding": 3, "is_polar": false, "nearest_neighbours_Å": {"Ca–Ir": 2.99, "Ca–Ag": 3.07}, "neighbours": {"Ca1": "2 Ir at 3.06 Å, 6 Ag (2 at 3.17, 2 at 3.22 and 2 at 3.27 Å) and 5 Ca (1 at 3.39 and 4 at 3.52 Å)", "Ca2": "1 Ir at 2.99 Å, 7 Ag at 3.07 to 3.25 Å and 3 Ca at 3.52 Å", "Ir": "8 Ca (4 at 2.99 and 4 at 3.06 Å) [cube]", "Ag1": "8 Ca (4 at 3.07 and 4 at 3.22 Å), 4 Ag at 3.66 Å and 2 Ir at 3.66 Å", "Ag2": "8 Ca (4 at 3.11, 2 at 3.13 and 2 at 3.17 Å) and 4 Ag (2 at 3.46 and 2 at 3.66 Å)", "Ag3": "8 Ca (4 at 3.19, 2 at 3.25 and 2 at 3.27 Å) and 6 Ag (2 at 3.54 and 4 at 3.66 Å)"}, "lowest_mixture_of_other_formulas": [{"formula": "CaAg", "space_group": "Pnma", "share_of_atoms": 0.833, "formation_energy_eV_per_atom": -0.308, "structure_is_by_analogy": true}, {"formula": "CaIr2", "space_group": "P6_3/mmc", "share_of_atoms": 0.094, "formation_energy_eV_per_atom": -0.545, "structure_is_by_analogy": true}, {"formula": "Ca5Ir2", "space_group": "C2/c", "share_of_atoms": 0.073, "formation_energy_eV_per_atom": -0.347, "structure_is_from": "Alexandria"}], "energy_above_that_mixture_meV_per_atom": 47}, "structure": {"cell": {"a": 5.11, "b": 15.352, "c": 7.315}, "sites": [["Ca", "4k", 0, 0, 0.2314], ["Ca", "8n", 0, 0.3426, 0.2407], ["Ir", "2b", 0.5, 0, 0], ["Ag", "2c", 0.5, 0, 0.5], ["Ag", "4i", 0, 0.1742, 0], ["Ag", "4j", 0, 0.1704, 0.5]], "relaxed_in": "r²SCAN", "before_relaxation": {"source": "a calculated one from the Alexandria database", "space_group": "Cmmm", "cell": {"a": 5.146, "b": 15.405, "c": 7.423}, "sites": [["Ca", "4k", 0, 0, 0.2308], ["Ca", "8n", 0, 0.3425, 0.2405], ["Ir", "2b", 0.5, 0, 0], ["Ag", "2c", 0.5, 0, 0.5], ["Ag", "4i", 0, 0.1744, 0], ["Ag", "4j", 0, 0.1705, 0.5]]}}, "notes_on_the_results": {"notes": ["The CaAg in the mixture lies 2 meV per atom below a measured form, which is in space group Cmcm (COD 1509163).", "No lower state came from starting with parallel or opposed spins."]}, "run_times": {"relaxation_and_ground_state": ["The learned potential PET-MAD, first guess at the structure, which DFT may not use (12 atoms): 9 s on 4 vCPUs (Intel Xeon).", "r²SCAN single point, 2 runs (12 atoms): 15 s (144 k-points, light settings) and 27 s (48 k-points, spin-polarised) on 4 vCPUs (AMD EPYC).", "r²SCAN single point, 9 runs (12 atoms): from 10 s to 21 s (both of those: 144 k-points, spin-polarised, light settings) on 16 vCPUs, summing to 2.0 min.", "r²SCAN relaxation, 2 runs (12 atoms, 4 steps): 13 s (144 k-points) and 15 s (320 k-points) on 16 vCPUs (AMD EPYC).", "r²SCAN single point with band energies (12 atoms, 160 k-points, bands at 152 k-points): 19 s on 16 vCPUs (AMD EPYC).", "r²SCAN single point with density of states (12 atoms, 72 k-points, 576-point k-mesh for the density of states): 17 s on 16 vCPUs (AMD EPYC).", "r²SCAN+SOC single point with density of states (12 atoms, 72 k-points, 576-point k-mesh for the density of states): 49 s on 16 vCPUs (AMD EPYC).", "Together these used 66 vCPU-minutes."]}}